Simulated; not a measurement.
{"formula": "Ac2(CN2)S2", "space_group": "C2/m", "property": "orbital make-up of the electronic states", "method": {"name": "r²SCAN, with Löwdin's projections of the states", "program": "our DFT code", "known_error": "In our tests on 61 crystals, our DFT code and VASP agreed within 0.05 eV on a centre and 1 point on a share nine times in ten, but another choice of orbitals often changes a share by 10 to 60% of itself, and typically moves a centre by 0.1 eV, or by 0.3 for an early metal's d and 0.7 for a metal's p."}, "notes": ["Our DFT code projects the states on free atoms' orbitals, made orthogonal by Löwdin's method, and our own script averages over energy, so counts and shares are approximate.", "A shell's centre is the mean energy of the middle 80% of its filled states, over all its element's atoms, and its marks are the means around their 10% and 90% points. Its count includes its share of the bonds, so a formally empty shell has one too.", "What a shell has below the lowest energy that is counted, as in the 2s bands of N, O and F, is left out, so its count can be short.", "Energies are from the valence-band top, and states are counted down to −12 eV. A shell may have gaps between its marks, so its centre is a mean and needn't be a level. Weight in a distant band can pull a mark far out, and the centre too.", "The shares of the highest filled and the lowest empty state are means over any states that are degenerate with them. Those within 0.3 eV can differ, since a flatter band nearby can outweigh that state.", "The rest of the states lies in shells that aren't named, such as most elements' outer s, or in no orbital, as between the atoms. Most metals' empty p shells aren't projected on, so their neighbours' counts and shares take in part of that weight.", "The d shell of Ac is wide enough to take in part of the neighbours' states, so its weight in the filled states can be too high.", "The f shell of Ac is empty in the free atom, so its count is mixed in from other states, and its weight in the filled states depends much on the projection.", "r²SCAN puts the empty f levels of Ac too low, so their share of the lowest empty states can be too high.", "The values leave out spin–orbit coupling.", "The remaining notes are on the crystal's structure and ground state.", "The gap in r²SCAN is typically 20 to 30% too narrow, by our tests."], "structure": {"cell": {"a": 9.623, "b": 4.473, "c": 7.314, "beta": 97.7}, "sites": [["Ac", "4i", 0.3204, 0, 0.2505], ["C", "2a", 0, 0, 0], ["N", "4i", 0.1158, 0, 0.9464], ["S", "4i", 0.3675, 0, 0.6627]], "relaxed_in": "r²SCAN", "starting_structure": "a calculated one from the Alexandria database"}, "values": {"filled_shells": {"Ac 6d": {"electrons_per_atom": 1.5, "centre_eV": -2.73, "lower_mark_eV": -9.3, "upper_mark_eV": -0.7}, "Ac 5f": {"electrons_per_atom": 0.4, "centre_eV": -2.17, "lower_mark_eV": -8.8, "upper_mark_eV": -0.4}, "C 2p": {"electrons_per_atom": 1.9, "centre_eV": -5.07, "lower_mark_eV": -5.2, "upper_mark_eV": -4.7}, "N 2p": {"electrons_per_atom": 3.8, "centre_eV": -3.38, "lower_mark_eV": -5.7, "upper_mark_eV": -0.8}, "S 3p": {"electrons_per_atom": 4.6, "centre_eV": -1.01, "lower_mark_eV": -1.8, "upper_mark_eV": -0.3}}, "shares_within_0.3_eV_of_the_valence_band_top_percent": {"S 3p": 77, "N 2p": 11, "Ac 5f": 5, "Ac 6d": 3, "the rest": 4}, "shares_within_0.3_eV_of_the_conduction_band_bottom_percent": {"Ac 6d": 74, "Ac 5f": 9, "C 2p": 5, "S 3p": 5, "N 2p": 2, "the rest": 5}, "shares_of_the_highest_filled_state_percent": {"S 3p": 75, "N 2p": 16, "Ac 6d": 3, "Ac 5f": 2, "the rest": 4}, "shares_of_the_lowest_empty_state_percent": {"Ac 6d": 77, "Ac 5f": 7, "C 2p": 6, "S 3p": 5, "N 2p": 2, "the rest": 3}}, "ground_state": {"method": "r²SCAN", "program": "our DFT code", "energy_above_hull_meV_per_atom": 0, "magnetic_order": "none"}, "run_times": {"this_property": ["Our DFT code, r²SCAN single point with density of states (7 atoms, 144 k-points, 1,568-point k-mesh for the density of states): 40 s on 16 vCPUs (Intel Xeon)."]}}